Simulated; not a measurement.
{"title": "F₂ breaking the Ge–Ge back bond of (*Ge)₂GeF₂, on Ge(111), with one H on each top Ge atom (after 1 HF)", "sort": "cleavage of a back bond", "process": "chemical etching, by neutral molecules or atoms in a vacuum, with no ions, light or solvent", "equation": "(*Ge)₂GeF₂ + F₂(g) → (*Ge)GeF₃ + *GeF", "notation": "A star marks an atom that is bound to the rest of the solid, a dot a dangling bond, and (g) one molecule or atom in the gas.", "surface": "Ge(111), with one H on each top Ge atom. On the reacting Ge atom, F took the place of H. The surface had already been through (*Ge)₃GeF + HF(g) → (*Ge)₂GeF₂ + *GeH. Each earlier step gave the lowest such product that a search found, whatever its barrier.", "molecules": ["F₂, fluorine"], "series": [{"series": "A molecule breaks one of a surface atom's bonds (the proton's relay: none; the surface: Ge(111), with one H on each top Ge atom; the site: 1; the bond: to *Ge (a back bond); the atom's end groups: F₂; the atom's bonds to the solid: 2; the earlier steps: 1 × HF)", "what_changes": "the etchant", "here": "F₂"}, {"series": "A molecule breaks one of a surface atom's bonds (the etchant: F₂; the proton's relay: none; the atom's end groups: F₂; the atom's bonds to the solid: 2; the earlier steps: 1 × HF; the kind of bond: one to the solid)", "what_changes": "the surface and its site, and where an atom has unlike bonds the one that breaks", "here": "Ge(111), with one H on each top Ge atom; site 1; (*Ge)₂GeF₂; bond to *Ge (a back bond)"}, {"series": "A molecule breaks one of a surface atom's bonds (the etchant: F₂; the proton's relay: none; the surface: Ge(111), with one H on each top Ge atom; the site: 1; the atom's end groups at first: F; the kind of bond: one to the solid; the earlier steps' gas: HF)", "what_changes": "the number of earlier steps on that atom", "here": "1, (*Ge)₂GeF₂, bond to *Ge (a back bond)"}, {"series": "A molecule breaks one of a surface atom's bonds (the etchant: X₂; the proton's relay: none; the surface: Ge(111), with one H on each top Ge atom; the site: 1; the bond: to *Ge (a back bond); the atom's end groups: X₂; the atom's bonds to the solid: 2; the earlier steps: 1 × HX)", "what_changes": "the halogen X", "here": "F"}], "method": {"slab": "The slab was cut from the bulk crystal, with 3 bilayers and an H-capped back. The lowest bilayer and its H are held. For this record DFT relaxed all but the 27 held atoms of the slab's 74 (Ge₅₄H₁₈F₂), in a periodic cell of 12.00 by 12.00 Å at 120° (1.25 nm²) that is 25 Å high. The cell's sides and the held atoms' places were set beforehand, with our DFT code, another plane-wave PAW code.", "dft": "Plane-wave PAW DFT in VASP 6.6.1, with a cutoff of 500 eV, a 2×2 mesh of k-points shifted from Γ by 0.5 and 0.5 of a step, Gaussian smearing of 0.01 eV and a dipole correction. Each gas is one molecule in a box, at the same cutoff. The PAW datasets are VASP's F_GW_new, Ge_GW, Ge_d and H_GW, whose projectors are applied in real space on slabs. Of an element's two, the one with the d shell as valence is for its atoms in the bonds that the search named, those that leave, those bound to N, O or F before the step, and a gas's. Structures were converged on r²SCAN+rVV10's own forces, to 0.045 eV/Å unless a doubt says otherwise, by our optimiser, in which a learned potential only chooses the next point. Each energy is then a single point from a fresh start, with its total moment held at a whole number. Where a closed shell on a slab had orbitals that polarise easily, or a narrow gap, a start with opposed moments was tried too, and a triplet if that won, if the gap was narrow or, in r²SCAN+rVV10, if one atom had filled and empty levels close together. A molecule with a small gap was tried at other total moments. Other methods began from r²SCAN+rVV10's moments, and on a slab kept an open shell's total. The lowest state is given, and that search can miss a lower one. The values in HSE06-D3(BJ), rev-vdW-DF2 and RPBE are such single points on r²SCAN+rVV10's structures, and not those methods' own minima or saddles. RPBE has no dispersion term, so can put a state that dispersion binds, as it does a large adsorbed molecule, far too high. Short launches in RPBE start each run, seed its spins, and print the charges of r²SCAN+rVV10's orbitals, which they then hold still. Their energies and forces, of which VASP can warn, aren't used. HSE06's exact exchange is on VASP's coarser grid (PRECFOCK = Fast), which by an estimate puts about 1% of such cases off by 0.02 to 0.05 eV, or over 10% of a small value.", "search": "Paths were searched with the potential PET-MAD (PET-MAD-S 1.6, learned from r²SCAN without spin), with D3(BJ) added. From 2 choices of reacting atoms it relaxed 80 poses with the bonds half made, tried to climb from 9 of them to saddles, and drove the bonds from 26 other starts, and found 0 paths. A path, or another reaction altogether, may exist. Beside those counts, a second search from 28 new starts, with another learned potential, offered DFT no further path. Paths that begin after some other reaction were refused. That was so for 3 of the first search's tries, so another reaction may come first. Products with no other broken bond were also sought from every side of the bond. A further try sought open lines along which to lead the etchant to the bond, but none looked promising in PET-MAD, so DFT followed none.", "zero_point_terms": "They are harmonic, from the vibrations of 12 atoms at and around the reacting bonds, with all the others held. DFT's are from central differences of 0.03 Å, which soften the turning of an X–H, so that a free H₂'s or HF's reads up to about 200i cm⁻¹. "}, "known_errors": ["Where 17 saddles from the same search were set against experiments, mostly for small molecules on silicon and metals, r²SCAN+rVV10's energy from the gas was off by 0.38 eV on average (70% of their mean size), and too low in 16. Against seven measured activation energies of eliminations from silanes, halodisilanes and germanes in the gas, r²SCAN+rVV10 with zero-point terms was off by 0.18 eV on average (8%), and missed our mark on the changes between like reactions (0.28 eV off, or about 100% of their mean size). On those molecules ωB97M-V (7%) and CCSD(T) (5%) met our marks. The highest step of one atom's removal didn't predict the measured activation energies of eight whole etches of Si and SiO₂, and missed our mark. Three of those, all by halogens or their atoms, had a stage for which no path to a stable product was found, and the other five were off by 0.8 eV on average (about 80%). These checks, and any counts of repeated searches, are from calculations in our DFT code, another code. The quickest 26 of 28 steps that were searched afresh in both codes had the same sort of outcome, though in one a search found only a part of the path. Their r²SCAN+rVV10 barriers and other energies differed by a mean 0.018 eV (under 2%), and by at most 0.05 eV but for two reaction energies (0.13 and 0.28 eV), whose searches probably found different products. The other 2 weren't compared.", "In a random 44 steps with a whole barrier, a harder search from another seed moved that by a mean 0.04 eV (3%), and lowered no highest saddle by over 0.05 eV, but in two it found only a barrier 0.3 or 0.5 eV (5 or 48%) higher. Of eight with a partial or stray path, it lowered one by 1.05 eV (75% of those barriers' mean). Of 11 with no barrier, it gave a saddle in one. ", "Energies are electronic ones, extrapolated to no smearing, with no zero-point, thermal or entropy terms and no spin–orbit coupling. They hold for this slab and coverage, and the slab's size wasn't varied for this case.", "A surface that earlier steps prepared may not be in its lowest form. "], "doubts": ["In this step both of the molecule's halves form new bonds. A step in which one atom is taken and the rest escapes as a radical wasn't searched, and may be easier.", "Some of these results are doubtful; see the notes after them."], "reacting_bonds": {"mechanism_searched": "The reacting Ge atom gains F, and the Ge atom from which it parts gains F.", "where_the_product's_search_began": "directly", "bonds_to_form": ["Ge46–F75", "Ge37–F76"], "bonds_to_break": ["F75–F76", "Ge46–Ge37"]}, "outcome": "No path for this step was found, so the barrier is unknown. The search ended thus: “The search with the potential found no path.” The product is the lowest that a separate search with the potential found, relaxed by DFT. That was the first search's, and a lower one was then found. But a freer search for the etchant's first reaction there, which has a record of its own, did find a path on which this bond parts.", "values": [{"quantity": "barrier", "definition": "No path was found.", "eV": null}, {"quantity": "reaction energy, with further reactions", "definition": "The energy of the surface after the step less that of the reactants apart. It's negative where the step releases energy. It isn't that of the equation as written, since other bonds have changed too (in the surface after the step, Ge28–Ge37 parted).", "eV": {"r²SCAN+rVV10": -4.78, "HSE06-D3(BJ)": -4.49, "rev-vdW-DF2": -4.75, "RPBE": -4.29}, "agreement": "The slab's 3 methods with dispersion agree on the sign, and span 0.29 eV, or 6% of r²SCAN+rVV10's value. RPBE, without dispersion, has the same sign as r²SCAN+rVV10.", "zero_point_term_to_add_eV": {"r²SCAN+rVV10": 0.03}}, {"quantity": "reaction energy to the lowest product found", "definition": "The same equation's energy, to the lowest product of a separate search over sites and conformers, which a learned potential proposed and DFT relaxed. No path to that product was calculated. This case's series take this value. Its route or site: directly. In it Ge40 is bonded to F76, Ge49, Ge50 and Ge31; Ge46 is bonded to F75, F72, F73, F76 and Ge37; F75 is bonded to Ge46; F76 is bonded to Ge40 and Ge46.", "eV": {"r²SCAN+rVV10": -6.01, "HSE06-D3(BJ)": -5.76, "rev-vdW-DF2": -5.63, "RPBE": -5.11}, "agreement": "The slab's 3 methods with dispersion agree on the sign, and span 0.38 eV, or 6% of r²SCAN+rVV10's value. RPBE, without dispersion, has the same sign as r²SCAN+rVV10."}], "states": {"about": "All of these are r²SCAN+rVV10's, unless a key names another method. An atom's number is its place in the cell, and a bonded neighbour is any atom within about 1.3 times the sum of the covalent radii, which at a saddle can be a mere contact. Energies count from the surface before the step, with any arriving gas far away. Stiff vibrations are the harmonic ones above 1300 cm⁻¹, of the atoms around the reacting bonds alone. A slab's gap and edges are those of the whole thin slab at its k-points, surface states and underside included, so they aren't the material's own. Those points omit Γ, so they can overstate even the slab's gap, and serve only to compare states. Where a molecule has no bound empty level, its LUMO is a state of its box. The dipole is the whole cell's, and is positive where its positive end is on top. Bader's charges are left out where their basins were doubtful, and on a slab with covalent bonds between like atoms, where their signs can mislead. Hirshfeld's are on another scale, and are usually several times smaller. ", "in_order": [{"state": "the surface before the step", "is": "a minimum", "lengths_Å": {"Ge46–Ge37": 2.45}, "stiff_vibrations_per_cm": [2080, 2105], "bonded_neighbours_Å": {"Ge37": "Ge52 2.43, Ge47 2.44, Ge46 2.45, Ge28 2.47", "Ge46": "F73 1.76, F72 1.78, Ge40 2.45, Ge37 2.45"}, "hirshfeld_charges_e": {"Ge37": 0.01, "Ge46": 0.32}, "gap_eV": {"r²SCAN+rVV10": 1.55, "HSE06-D3(BJ)": 1.89}, "band_edges_from_the_vacuum_eV": {"r²SCAN+rVV10": {"highest_filled": -5.2, "lowest_empty": -3.65}, "HSE06-D3(BJ)": {"highest_filled": -5.39, "lowest_empty": -3.5}}, "dipole_e_Å": -0.34}, {"state": "the arriving gas", "is": "a molecule of F₂", "lengths_Å": {"F75–F76": 1.4}, "bonded_neighbours_Å": {"F75": "F76 1.40", "F76": "F75 1.40"}, "hirshfeld_charges_e": {"F75": 0.0, "F76": 0.0}, "homo_lumo_gap_eV": {"r²SCAN+rVV10": 4.66, "HSE06-D3(BJ)": 7.13}}, {"state": "the surface after the step", "is": "a minimum", "energy_eV": -4.78, "lengths_Å": {"Ge46–F75": 1.88, "Ge37–F76": 1.76, "F75–F76": 2.68, "Ge46–Ge37": 3.41}, "stiff_vibrations_per_cm": [2055, 2066], "bonded_neighbours_Å": {"Ge37": "F76 1.76, F75 1.94, Ge52 2.42, Ge47 2.45", "Ge46": "F73 1.73, F72 1.75, F75 1.88, Ge40 2.45", "F75": "Ge46 1.88, Ge37 1.94", "F76": "Ge37 1.76"}, "hirshfeld_charges_e": {"Ge37": 0.32, "Ge46": 0.46, "F75": -0.13, "F76": -0.24}, "gap_eV": {"r²SCAN+rVV10": 1.16, "HSE06-D3(BJ)": 1.53}, "band_edges_from_the_vacuum_eV": {"r²SCAN+rVV10": {"highest_filled": -5.29, "lowest_empty": -4.13}, "HSE06-D3(BJ)": {"highest_filled": -5.47, "lowest_empty": -3.94}}, "dipole_e_Å": -0.35, "other_bonds_since_the_reactants": "Ge37–F75 formed, and Ge28–Ge37 parted"}]}, "structures": {"about": "Positions in Å of the reacting groups and the atoms that hold them, with the vacuum along +z. The minima and saddles are r²SCAN+rVV10's. The slab is periodic in its plane, so two bonded atoms may be printed a cell apart.", "the surface before the step": "Ge28 2.03 8.06 11.67; Ge37 1.93 8.17 14.13; Ge40 6.07 8.18 14.15; Ge46 4.00 7.61 15.32; Ge47 1.95 10.50 14.87; Ge52 -0.04 6.96 14.88; F72 3.99 8.85 16.60; F73 4.00 6.24 16.44", "the surface after the step": "Ge28 1.99 8.06 12.07; Ge37 1.38 8.38 15.60; Ge40 6.18 8.30 14.01; Ge46 4.66 7.46 15.75; Ge47 2.05 10.68 15.09; Ge52 -0.36 6.80 15.03; F72 4.47 8.67 16.99; F73 5.16 6.10 16.70; F75 2.82 7.09 15.85; F76 1.12 8.54 17.33"}, "notes_on_the_results": {"doubts": ["By the surface after the step, Ge28–Ge37 parted too. The equation doesn't show that, and the energies include it.", "In the surface after the step F75 bridges Ge37 and Ge46, which the equation doesn't show."]}, "run_times": ["r²SCAN+rVV10 relaxation in VASP, with the learned potential PET-MAD choosing the steps (72 atoms): 2,576 s on 16 vCPUs (AMD EPYC).", "r²SCAN+rVV10 single point in VASP, after a rough start in RPBE, 10 runs (72 to 76 atoms): 229 to 11,998 s each on 32 vCPUs (AMD EPYC, Intel Xeon).", "search for the lowest product with the learned potential PET-MAD and D3(BJ), 2 runs (74 to 76 atoms): 142 to 232 s each on 16 vCPUs (AMD EPYC).", "r²SCAN+rVV10 relaxation in VASP, with the learned potential PET-MAD choosing the steps, 7 runs (72 to 76 atoms): 338 to 579 s each on 32 vCPUs (AMD EPYC, Intel Xeon).", "r²SCAN+rVV10 relaxation of a molecule in VASP, with the learned potential PET-MAD choosing the steps, 2 runs (2 atoms): 112 to 123 s each on 8 vCPUs (AMD EPYC).", "r²SCAN+rVV10 single point of a molecule in VASP, after a rough start in RPBE, 2 runs (2 atoms): 94 to 95 s each on 8 vCPUs (AMD EPYC).", "relaxations with the learned potential PET-MAD and D3(BJ) (74 atoms): 155 s on 8 vCPUs (AMD EPYC).", "search for the step's paths with the learned potential PET-MAD and D3(BJ), 2 runs (76 atoms): 513 to 3,822 s each on 16 vCPUs (AMD EPYC).", "starts for a second search with the learned potential PET-MAD and D3(BJ), 2 runs (76 atoms): 226 to 239 s each on 8 vCPUs (AMD EPYC).", "searches for saddles and their ends with a learned potential, and not DFT, 2 runs (76 atoms): 191 to 355 s each on one shared H100.", "rev-vdW-DF2 single point of a molecule in VASP, after a rough start in RPBE (2 atoms): 82 s on 8 vCPUs (AMD EPYC).", "RPBE single point of a molecule in VASP, after a rough start in RPBE (2 atoms): 48 s on 8 vCPUs (AMD EPYC).", "HSE06-D3(BJ) single point of a molecule in VASP, after a rough start in RPBE (2 atoms): 30 s on 8 vCPUs (AMD EPYC).", "rev-vdW-DF2 single point in VASP, after a rough start in RPBE, 6 runs (74 to 76 atoms): 218 to 5,624 s each on 16 vCPUs (AMD EPYC, Intel Xeon).", "RPBE single point in VASP, after a rough start in RPBE, 6 runs (74 to 76 atoms): 163 to 5,614 s each on 16 vCPUs (AMD EPYC, Intel Xeon).", "HSE06-D3(BJ) single point in VASP, after a rough start in RPBE, 6 runs (74 to 76 atoms): 774 to 1,516 s each on 32 vCPUs (AMD EPYC, Intel Xeon).", "r²SCAN+rVV10 force constants by finite differences in VASP, 5 runs (74 to 76 atoms): 3,957 to 11,622 s each on 32 vCPUs (AMD EPYC, Intel Xeon).", "r²SCAN+rVV10 force constants by finite differences in VASP (2 atoms): 323 s on 8 vCPUs (AMD EPYC).", "r²SCAN+rVV10 search for saddles and their ends in VASP, with the learned potential PET-MAD choosing the steps (76 atoms): 25,815 s on 32 vCPUs (Intel Xeon).", "search for open lines to the bond with the learned potential PET-MAD and D3(BJ) (76 atoms): 300 s on 16 vCPUs (Intel Xeon).", "search for an intact product with the learned potential PET-MAD and D3(BJ) (76 atoms): 288 s on 16 vCPUs (Intel Xeon)."]}